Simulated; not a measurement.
{"formula": "Ba4Ru2WO12", "space_group": "R3m", "property": "magnetocrystalline anisotropy and orbital moments", "method": {"name": "r²SCAN with spin–orbit coupling, in the projected form, by second variation", "program": "dft", "known_error": "On insulators with first-row d³ or high-spin d⁵ ions in our tests, it missed the measured anisotropy by up to 0.35 meV per magnetic atom. On eight of those in the DFT code, second variation missed by up to 0.13 meV, which was half of that crystal's measured value, and gave the wrong sign for one with a tiny anisotropy. r²SCAN has no unique form for spins that can tilt. On 60 random magnets with small cells, in the DFT code but with older PAW data and coarser k-meshes, the spin–orbit part in its multicollinear form, which we trust less, differed from the projected form's by a median of 21%, and had the other sign for 6. In the projected form, second variation came within 10% of self-consistent runs for 56 of the 58 of those that had both."}, "notes": ["With so heavy an element, second variation can be a third off a self-consistent result.", "With 4d and 5d ions we have set three insulators against measurements, whose sizes are uncertain by a factor of two or three. For SrRu₂O₆ and NaOsO₃ r²SCAN gave the measured easy axis, but a smaller size, by up to about five times, or fifteen with canting left out. For (NH₄)₂ReF₆, with rubidium standing in for its ammonium, it gave about twice the size that a powder's susceptibility suggests, and the other sign.", "The anisotropy is for 0 K, and includes the dipolar energy. We haven't tested the orbital moments against measurements.", "The remaining notes are on the crystal's structure and ground state.", "The magnetic orders were compared without spin–orbit coupling, which is strong on Ru, and can change which is lowest.", "r²SCAN can choose the wrong magnetic order, or give one to a crystal that really has none."], "caution": "The crystal's structure or ground state is in some doubt; see the notes after the results.", "values": {"anisotropy_constant_MJ_per_m3": 0.99, "anisotropy_energy_meV_per_magnetic_atom": 0.81, "easy_axis": "c", "direction_is_clear_of_the_known_error": true, "orbital_moments_μB": {"spins along c": {"Ru1": -0.016, "Ru2": -0.027, "O1": 0.008, "O2": 0.004, "O3": 0.003}, "spins along a": {"Ru1": -0.014, "Ru2": -0.013, "O1": 0.008, "O2": 0.004, "O3": 0.003}}}, "structure": {"cell": {"a": 5.71, "c": 27.923}, "sites": [["Ba", "3a", 0, 0, 0], ["Ba", "3a", 0, 0, 0.1542], ["Ba", "3a", 0, 0, 0.4196], ["Ba", "3a", 0, 0, 0.581], ["Ru", "3a", 0, 0, 0.29], ["Ru", "3a", 0, 0, 0.7086], ["W", "3a", 0, 0, 0.8687], ["O", "9b", 0.1593, 0.8407, 0.7424], ["O", "9b", 0.1617, 0.8383, 0.3289], ["O", "9b", 0.1664, 0.8336, 0.9153], ["O", "9b", 0.1744, 0.8256, 0.5034]], "relaxed_in": "r²SCAN", "starting_structure": "a calculated one from the Open Quantum Materials Database"}, "ground_state": {"method": "r²SCAN", "program": "dft", "energy_above_hull_meV_per_atom": 0, "magnetic_order": "ferrimagnetic", "kind_of_order_is_decided_in_this_method": false}, "notes_on_the_results": {"notes": ["In the calculated order, spins are opposed in all of the Ru1–Ru2 pairs at 4.07 Å and in none of the Ru1–Ru1 pairs at 5.71 Å. An element's sites are numbered as they come in the structure. The real crystal's pattern can be another.", "Spin–orbit coupling is added to the collinear state by second variation. In r²SCAN the spin moments within atomic spheres are Ru1 1.43, Ru2 −1.26, O1 −0.24, O2 0.13, O3 0.09 μB. Without spin–orbit coupling, and on a rough k-mesh, the gap is about 0.8 eV.", "The easy axis is c. Spins at right angles to it, along a, cost 0.81 meV per magnetic atom more, so K = 0.99 MJ/m³.", "In meV per magnetic atom, the energy along a less that along c is made of +0.83 from spin–orbit coupling in second variation and −0.01 from the dipolar fields between the atoms (without a sample's shape). Half the change in each element's spin–orbit energy is Ba −0.02, Ru +0.86, W −0.02, O +0.01. That splits what two elements cause together equally between them, and would add up to the first part if second order were exact.", "Orbital moments are means over a site's atoms, projected on orthogonalised (Löwdin) atomic orbitals, in second variation, and positive where parallel to the atom's spin.", "The dipolar part is summed over the spin density of the run without spin–orbit coupling. It leaves out each atom's field on itself, taking an atom to be all the points that lie nearest to it.", "In its projected form, r²SCAN sees the spin density only along the direction that is being tested, so a tilt of the spins away from that direction has no exchange field.", "The finest k-mesh has 512 points, with a smearing of 0.05 eV. The directions are compared by their free energies at that smearing. The PAW data and the cutoff, of 594 eV, are the defaults of the DFT code.", "The remaining notes are on the crystal's structure and ground state.", "Without a U, the gap in r²SCAN of a compound with moments on an open d shell can be several times too narrow."]}, "run_times": {"this_property": ["r²SCAN single point (19 atoms, 64 k-points, spin-polarised): 59 s on 4 vCPUs (Intel Xeon).", "NumPy and SciPy, dipolar sum over the spin density: 40 s on 4 vCPUs (Intel Xeon).", "r²SCAN single point with force-theorem magnetic anisotropy, continued from the converged state, 2 runs (19 atoms, 64 k-points, spin-polarised): 2.5 min and 8.8 min (512-point k-mesh for the non-self-consistent bands) on 4 vCPUs (Intel Xeon).", "Together these used 52 vCPU-minutes."]}}